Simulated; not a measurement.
{"formula": "Cs2CdTiS4", "space_group": "Fddd", "property": "band gap", "method": {"name": "HSE06, without phonons or spin–orbit coupling, but for the values that name the coupling", "program": "dft", "known_error": "In our tests on 150 semiconductors to which it gave 1 to 4 eV, HSE06 missed the measured gap by 0.3 eV on average, and was up to about 1 eV too narrow in ionic ones."}, "notes": ["HSE06's band edges were sought on its k-mesh, at points where the ground state's bands lie at or near their edges, and where its own levels pointed to a narrower gap. So a place that symmetry doesn't fix is usually taken from those bands, and is only rough.", "Coordinates of k are in the reciprocal axes of the conventional cell."], "structure": {"origin_choice": 2, "cell": {"a": 5.975, "b": 13.914, "c": 24.351}, "sites": [["Cs", "16g", 0.125, 0.125, 0.3012], ["Cd", "8a", 0.125, 0.125, 0.125], ["Ti", "8b", 0.125, 0.125, 0.625], ["S", "32h", 0.094, 0.2786, 0.8218]], "relaxed_in": "r²SCAN+rVV10", "starting_structure": "a calculated one from the Alexandria database"}, "values": {"band_gap_eV": 3.33, "gap_type": "indirect", "valence_top_at": "near k = (0.53, 0.01, 0.01)", "conduction_bottom_at": "Γ", "least_direct_gap_eV": 3.51, "least_direct_gap_at": "near k = (0.51, 0.04, 0.01)", "band_gap_with_spin_orbit_eV": 3.33}, "ground_state": {"method": "r²SCAN+rVV10", "program": "dft", "energy_above_hull_meV_per_atom": 32, "band_gap_eV": 2.52, "magnetic_order": "none"}, "notes_on_the_results": {"notes": ["Spin–orbit coupling doesn't change the gap in r²SCAN on this structure, and so is taken not to change HSE06's."]}, "run_times": {"this_property": ["HSE06 single point with band energies (16 atoms, 24 k-points, bands at 2 k-points): 27 s on 32 vCPUs (Intel Xeon).", "r²SCAN single point, 2 runs (16 atoms): 23 s (20 k-points) and 24 s (80 k-points) on 4 vCPUs (Intel Xeon).", "r²SCAN single point with band energies, 3 runs (16 atoms, 20 k-points): from 7 s to 14 s (both of those: bands at 45 k-points) on 16 vCPUs, summing to 34 s.", "r²SCAN single point with band energies (16 atoms, 20 k-points, bands at 15 k-points): 29 s on 4 vCPUs (Intel Xeon).", "r²SCAN+SOC single point with band energies (16 atoms, 20 k-points, with a search for the band edges over many further k-points): 23 s on 16 vCPUs (AMD EPYC).", "Together these used 35 vCPU-minutes.", "Of these, the runs added for a study of the band edges with spin–orbit coupling (methods run: r²SCAN, r²SCAN+SOC) used 20 vCPU-minutes.", "A calculation may also rest on runs that weren't added for it."]}}